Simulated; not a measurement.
{"formula": "MnRhSn", "space_group": "P6_3/mmc", "property": "electric field gradients and quadrupole couplings", "method": {"name": "r²SCAN", "program": "dft", "known_error": "In our tests on 74 crystals, none a known magnet or with a U, 83 quadrupole couplings lay typically 10% from the measured ones, but small ones can be far off, and in four salts with nearly degenerate d orbitals Fe's Mössbauer splittings were mostly 1.6 to 3 times too large."}, "notes": ["The gradients are for atoms at rest. Vzz is the tensor's principal value of largest size. A coupling is the size of eQVzz/h, for the isotope's tabulated quadrupole moment Q (Stone, IAEA, INDC(NDS)-0833, 2021).", "Spin–orbit coupling is left out, which can move the gradients at and beside Sn. In our tests it moved some heavy elements' by next to nothing, and Bi's in Bi₂Se₃ by over half.", "The gradients are those of the magnetic state, whose order, uneven filling of the orbitals or slight distortion can give a site a gradient or an asymmetry that the structure's symmetry forbids. Where it makes a site's atoms differ, the largest is given. An NQR line leaves out the hyperfine field of that order, which would split it.", "The remaining notes are on the crystal's structure and ground state.", "r²SCAN can give a metal moments that are too large, or that the real one lacks, and can choose the wrong order.", "r²SCAN's large moments on Mn made several metals' volumes over 5% too large in our tests."], "caution": "Some of these results are doubtful; see the notes after them.", "structure": {"cell": {"a": 4.521, "c": 5.63}, "sites": [["Mn", "2a", 0, 0, 0], ["Rh", "2c", "1/3", "2/3", 0.25], ["Sn", "2d", "1/3", "2/3", 0.75]], "relaxed_in": "r²SCAN", "starting_structure": "a calculated one from the Alexandria database"}, "values": {"sites": {"Mn": {"Vzz_1e21_V_per_m2": -0.95, "asymmetry": 0.0, "Vzz_axis": "along c (towards a neighbouring Mn)", "isotope": "55Mn", "quadrupole_coupling_size_MHz": 7.54, "highest_NQR_line_MHz": 2.26}, "Rh": {"Vzz_1e21_V_per_m2": 5.95, "asymmetry": 0.0}, "Sn": {"Vzz_1e21_V_per_m2": 14.9, "asymmetry": 0.0}}}, "ground_state": {"method": "r²SCAN", "program": "dft", "energy_above_hull_meV_per_atom": 27, "magnetic_order": "ferromagnetic"}, "notes_on_the_results": {"notes": ["At Mn, a coarser mesh of k-points changes the gradient by 7%.", "By Löwdin's projections, Mn's d orbitals hold 5.54 electrons, and dxy + dx²−y² − (dxz + dyz)/2 − dz² is −0.03, with z along the axis of Vzz. These counts move charge from anions to cations, so they compare only between sites with like neighbours, and to about 0.03 electron. A positive imbalance makes Vzz more positive, but uneven p orbitals, which aren't counted, often outweigh it.", "At Rh and Sn, a coarser mesh of k-points may change the gradient by up to a quarter, or by 0.04 × 10²¹ V/m² where it is small.", "The remaining notes are on the crystal's structure and ground state.", "Learned potentials relaxed some other structures of this formula and put them higher, and DFT didn't calculate them, so one may still be lower."]}, "run_times": {"this_property": ["r²SCAN single point with electric field gradients, 2 runs (6 atoms, spin-polarised): 34 s (2,352 k-points) and 41 s (4,860 k-points) on 16 vCPUs (AMD EPYC).", "r²SCAN single point (6 atoms, 1,296 k-points, spin-polarised): 58 s on 4 vCPUs (AMD EPYC).", "Together these used 24 vCPU-minutes."]}}